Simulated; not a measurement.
{"formula": "Ca2PbSe3", "space_group": "Immm", "property": "relaxed structure and formation energy", "method": {"name": "r²SCAN+rVV10", "program": "dft"}, "notes": ["A learned potential took the relaxation's first steps, and DFT finished it. No distortion of lower symmetry was looked for, except any that an order of spins or orbitals brings, so the crystal may be unstable against one.", "The values with spin–orbit coupling rest on a further run, with no atom moved. All the others leave it out. In our tests on four compounds of Pb, formation energies lay 0.12 eV per atom below measured enthalpies on average without the coupling, and 0.03 below with it.", "The hull is built from a list of measured and predicted phases of these elements, in the same method. Most of those were relaxed by a learned potential and then loosely by DFT, which in a few left the potential's cell as it was.", "Without spin–orbit coupling, which lowers free atoms of Tl, Pb, Bi and Po, the cohesive energy is too high.", "A label such as Se1 counts that element's sites, in the structure's order.", "The formation energy is relative to fcc Ca, fcc Pb and trigonal Se.", "Our list of phases has no other structure of this formula, so none was compared.", "The gap in r²SCAN+rVV10 is typically 20 to 30% too narrow, by our tests.", "With spin–orbit coupling a gap in r²SCAN+rVV10 is usually too narrow, so it needn't be nearer the real one than the gap without."], "values": {"formation_energy_eV_per_atom": -1.763, "energy_above_hull_meV_per_atom": 17, "cohesive_energy_eV_per_atom": 4.37, "band_gap_eV": 2.27, "gap_is_direct": false, "least_direct_gap_eV": 2.3, "density_g_per_cm3": 5.37, "volume_Å3_per_atom": 27.01, "magnetic_order": "none", "formation_energy_with_spin_orbit_eV_per_atom": -1.724, "band_gap_with_spin_orbit_eV": 1.76, "least_direct_gap_with_spin_orbit_eV": 1.76, "dimensions_of_bonding": 3, "is_polar": false, "nearest_neighbours_Å": {"Ca–Se": 2.95, "Pb–Se": 3.0}, "neighbours": {"Ca": "6 Se (2 at 2.95, 2 at 2.99 and 2 at 3.00 Å) [CaSe₆ octahedron]", "Pb": "6 Se (2 at 3.00 and 4 at 3.07 Å) [PbSe₆ octahedron]", "Se1": "4 Ca at 2.99 Å and 2 Pb at 3.00 Å", "Se2": "4 Ca (2 at 2.95 and 2 at 3.00 Å) and 2 Pb at 3.07 Å"}, "lowest_mixture_of_other_formulas": [{"formula": "CaSe", "space_group": "Fm-3m", "share_of_atoms": 0.667, "formation_energy_eV_per_atom": -2.337, "structure_is_from": "the Materials Project"}, {"formula": "PbSe", "space_group": "Fm-3m", "share_of_atoms": 0.333, "formation_energy_eV_per_atom": -0.669, "structure_is_from": "the Materials Project"}], "energy_above_that_mixture_meV_per_atom": 17}, "structure": {"cell": {"a": 4.227, "b": 6.005, "c": 12.77}, "sites": [["Ca", "4i", 0, 0, 0.3348], ["Pb", "2a", 0, 0, 0], ["Se", "2d", 0.5, 0, 0.5], ["Se", "4j", 0.5, 0, 0.174]], "relaxed_in": "r²SCAN+rVV10", "before_relaxation": {"source": "a calculated one from the Alexandria database", "space_group": "Immm", "cell": {"a": 4.27, "b": 6.053, "c": 12.888}, "sites": [["Ca", "4i", 0, 0, 0.3346], ["Pb", "2a", 0, 0, 0], ["Se", "2d", 0.5, 0, 0.5], ["Se", "4j", 0.5, 0, 0.1742]]}}, "notes_on_the_results": {"notes": ["Through its 6 Se, Ca shares edges with 7 Ca and 5 Pb, and corners with 4 Ca (Ca–Se–Ca 176 to 180°) and 2 Pb. Through its 6 Se, Pb shares edges with 10 Ca and 2 Pb, and corners with 4 Ca and 2 Pb (Pb–Se–Pb 180°).", "The relaxed crystal is itself among the listed phases, one from Alexandria.", "No moments survive from a start with parallel spins.", "The band gap is indirect, from the zone-boundary point k = (0, 0.5, 0.5) to the zone-boundary point k = (0.5, 0.5, 0). The least direct gap lies at the zone-boundary point k = (0, 0.5, 0.5). Here k is in the reciprocal axes of the conventional cell."], "on_the_method": {"known_error": "On compounds with a large volume per atom in our tests, it missed measured formation enthalpies by 0.06 eV per atom and volumes by 1.7% on average. Its competing phases and elements may have used any of our builds. Put on one zero, their energies agreed within 0.13 meV per atom in nine of ten, but about one magnetic run in fifty ended in another state."}}, "run_times": {"relaxation_and_ground_state": ["The learned potential PET-MAD, first guess at the structure, which DFT may not use (6 atoms): 15 s on 4 vCPUs (AMD EPYC).", "r²SCAN+rVV10 single point, 3 runs (6 atoms): from 10 s (48 k-points) to 18 s (243 k-points) on 4 vCPUs (Intel Xeon), summing to 39 s.", "r²SCAN+rVV10 relaxation (6 atoms, 72 k-points, 5 steps): 13 s on 4 vCPUs (Intel Xeon).", "r²SCAN+rVV10 single point with band energies, 2 runs (6 atoms, 72 k-points): 14 s (bands at 29 k-points) and 15 s (bands at 80 k-points) on 4 vCPUs (Intel Xeon).", "r²SCAN+rVV10+SOC single point with band energies (6 atoms, 48 k-points, bands at 10 k-points): 23 s on 4 vCPUs (Intel Xeon).", "r²SCAN+rVV10+SOC single point with band energies (6 atoms, 48 k-points, with a search for the band edges over many further k-points): 18 s on 16 vCPUs (Intel Xeon).", "Together these used 13 vCPU-minutes."]}}